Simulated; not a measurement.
{"material": "amorphous Al₀.₇Ti₀.₃O₁.₆₅ on Ge", "family": "amorphous insulators on silicon, germanium and other cubic channels", "design": {"channel": "Ge", "host": "Al", "guest": "Ti", "share": 0.3, "nitrogen": 0}, "what": "one cell of amorphous Al₀.₇Ti₀.₃O₁.₆₅", "formula": "Al30Ti13O71", "method": "Quenched from the melt with the learned potential PET-MAD, which also gave the vibrations, and relaxed with its cell in r²SCAN (our DFT code). The gap with vibrations is from one snapshot, so its difference from the gap at rest is noisy. A gap is at Γ. It passes over one filled level for every 20 anions, and up to as many empty ones that are spread over fewer than ten atoms. The optical permittivity is from r²SCAN in VASP.", "check_against_measurements": {"summary": "This method failed its check, against internal photoemission from one group on 12 channels and photoemission from seven groups on silicon. Between channels, a change in the insulator's conduction edge over the channel's valence edge was 0.68 eV off (root mean square), where 0.5 was allowed and predicting no change gives 0.70. A change of insulator was 0.69 eV off for electrons, against 0.64, and 0.87 for holes, against 0.92. Without silica, both were about twice as far off as predicting no change. Against internal photoemission, the conduction edges of insulators other than silica lay 0.5 eV too low on silicon, on average, and 0.5 eV too high on germanium. Barriers for holes were 0.7 eV too high on average, and Al₂O₃'s and HfO₂'s on silicon 0.9 to 2.3 eV too high. Nine of the alloy channels weren't compared, SiGe among them. The channel's gap, which the barrier for electrons subtracts, is unchecked, as are the density, the permittivity and the bonds.", "properties": {}}, "caveats": ["By our own rule, a cell is partly crystallised if its cations' strongest Bragg peak is over half a perfect crystal's. Glassy ones have 0.15 to 0.4 of it, and some lie between.", "The hybrid's gaps of these glasses can miss those of real films by about 2 eV either way. Silica's is 9.9 eV against a measured 8.9 (Afanas'ev and Stesmans, 2000)."], "quench_ps": 13.8, "partly_crystallised": false, "density_g_cm3": 2.877, "optical_permittivity_zz": 2.985, "gap_ev": {"r2scan": 3.533, "hse06": 4.935, "dielectric_dependent_pbe0": 6.636, "dielectric_dependent_pbe0_with_vibrations": 6.224}, "cations": {"Al": {"anions_around": 4.3, "median_bond_angstrom": 1.792}, "Ti": {"anions_around": 4.846, "median_bond_angstrom": 1.909}}, "largest_force_left_ev_angstrom": 0.046, "structure_from_learned_potential": {"lattice_angstrom": [[11.428, 0.0, 0.0], [0.0, 11.428, 0.0], [0.0, 0.0, 11.428]], "sites_fractional": [["O", 0.3947, 0.7801, 0.3085], ["O", 0.483, 0.6188, 0.4866], ["O", 0.5844, 0.9499, 0.4039], ["Al", 0.687, 0.2348, 0.1949], ["O", 0.3467, 0.2651, 0.6255], ["Ti", 0.247, 0.8886, 0.659], ["Al", 0.1193, 0.428, 0.6981], ["O", 0.9666, 0.441, 0.7058], ["Ti", 0.837, 0.1012, 0.3447], ["Ti", 0.6512, 0.6154, 0.459], ["O", 0.8422, 0.7174, 0.9758], ["O", 0.3599, 0.1889, 0.8233], ["O", 0.4603, 0.645, 0.102], ["O", 0.2646, 0.0439, 0.692], ["O", 0.2681, 0.7943, 0.0943], ["Ti", 0.9701, 0.8176, 0.924], ["Al", 0.7049, 0.4348, 0.7246], ["Ti", 0.5216, 0.7251, 0.2152], ["O", 0.4855, 0.9648, 0.8549], ["Al", 0.6818, 0.3392, 0.4676], ["O", 0.3875, 0.2754, 0.1929], ["Al", 0.9846, 0.2428, 0.1446], ["Al", 0.9684, 0.7787, 0.6323], ["Al", 0.3769, 0.2757, 0.4744], ["O", 0.044, 0.3534, 0.2405], ["O", 0.8453, 0.2072, 0.1942], ["O", 0.5571, 0.3716, 0.7057], ["O", 0.0786, 0.5041, 0.3883], ["Al", 0.8443, 0.0168, 0.6398], ["O", 0.7846, 0.0435, 0.4989], ["O", 0.517, 0.3631, 0.4817], ["O", 0.1177, 0.2837, 0.6603], ["Al", 0.2592, 0.7707, 0.9442], ["O", 0.0782, 0.1179, 0.1155], ["O", 0.7153, 0.2325, 0.3642], ["O", 0.5856, 0.8557, 0.166], ["Ti", 0.2875, 0.6005, 0.7348], ["O", 0.9802, 0.5242, 0.9493], ["Al", 0.4767, 0.0135, 0.4982], ["O", 0.3344, 0.6466, 0.8918], ["O", 0.9814, 0.6716, 0.5303], ["Al", 0.1708, 0.1675, 0.9965], ["O", 0.7509, 0.0106, 0.7605], ["O", 0.1084, 0.7411, 0.9604], ["O", 0.3592, 0.9056, 0.519], ["Ti", 0.1312, 0.4362, 0.9814], ["Al", 0.7202, 0.6364, 0.91], ["Al", 0.6194, 0.9755, 0.2542], ["Al", 0.2326, 0.1944, 0.7189], ["O", 0.279, 0.0536, 0.9997], ["O", 0.125, 0.1507, 0.8474], ["O", 0.1427, 0.8752, 0.2469], ["Al", 0.8889, 0.588, 0.0632], ["O", 0.5765, 0.1189, 0.2147], ["Al", 0.1103, 0.6118, 0.4923], ["Al", 0.1042, 0.347, 0.3863], ["O", 0.6307, 0.6237, 0.282], ["O", 0.1016, 0.8636, 0.6281], ["O", 0.2294, 0.6924, 0.4385], ["O", 0.7295, 0.4733, 0.4023], ["O", 0.9865, 0.0597, 0.3189], ["O", 0.6511, 0.5344, 0.6043], ["O", 0.4893, 0.4413, 0.9927], ["O", 0.8655, 0.5183, 0.2051], ["Al", 0.0444, 0.9869, 0.1966], ["Al", 0.7067, 0.8969, 0.5053], ["O", 0.7136, 0.3677, 0.8671], ["O", 0.6454, 0.3878, 0.1821], ["O", 0.4247, 0.141, 0.4136], ["O", 0.3979, 0.5141, 0.6919], ["O", 0.6035, 0.1653, 0.8155], ["Ti", 0.3676, 0.742, 0.473], ["O", 0.5784, 0.6617, 0.8812], ["Al", 0.5064, 0.4774, 0.5918], ["O", 0.183, 0.474, 0.829], ["Ti", 0.3581, 0.3773, 0.0816], ["O", 0.0347, 0.6345, 0.1573], ["O", 0.7733, 0.3317, 0.6069], ["Ti", 0.4858, 0.2302, 0.7256], ["O", 0.9743, 0.9483, 0.8438], ["O", 0.2653, 0.8724, 0.8296], ["O", 0.5963, 0.9011, 0.6168], ["Ti", 0.9383, 0.2891, 0.6171], ["O", 0.7711, 0.988, 0.2661], ["Al", 0.9328, 0.5622, 0.8015], ["O", 0.2345, 0.4867, 0.0929], ["O", 0.8505, 0.8695, 0.6039], ["Al", 0.7271, 0.2144, 0.8992], ["O", 0.7168, 0.7502, 0.4587], ["Al", 0.2976, 0.8771, 0.2244], ["O", 0.8707, 0.1731, 0.9047], ["O", 0.9712, 0.7112, 0.7759], ["O", 0.9951, 0.8808, 0.086], ["O", 0.1741, 0.543, 0.6171], ["O", 0.9824, 0.29, 0.4714], ["Al", 0.0127, 0.5112, 0.2512], ["Al", 0.6484, 0.3988, 0.0162], ["Al", 0.4688, 0.598, 0.9581], ["Al", 0.4276, 0.1383, 0.2554], ["O", 0.7338, 0.5364, 0.0307], ["Al", 0.7191, 0.4998, 0.2494], ["O", 0.6676, 0.2419, 0.0371], ["O", 0.9412, 0.1322, 0.6752], ["Ti", 0.3395, 0.0239, 0.8618], ["O", 0.5169, 0.1023, 0.6248], ["O", 0.247, 0.3192, 0.4119], ["O", 0.3179, 0.7315, 0.6477], ["Ti", 0.5974, 0.0006, 0.7417], ["Al", 0.9781, 0.1033, 0.8298], ["O", 0.0444, 0.3093, 0.0158], ["O", 0.3607, 0.0092, 0.2279], ["Al", 0.107, 0.7707, 0.1256], ["O", 0.2577, 0.3003, 0.9882], ["O", 0.7815, 0.564, 0.7876]]}, "structure_after_r2scan": {"lattice_angstrom": [[11.263, -0.036, -0.013], [-0.036, 11.479, 0.206], [-0.013, 0.206, 11.466]], "sites_fractional": [["O", 0.396, 0.7841, 0.3061], ["O", 0.4803, 0.6181, 0.4847], ["O", 0.5865, 0.9501, 0.4027], ["Al", 0.6859, 0.2381, 0.1995], ["O", 0.3475, 0.2643, 0.6281], ["Ti", 0.2482, 0.8892, 0.6534], ["Al", 0.1189, 0.4262, 0.7005], ["O", 0.9642, 0.4395, 0.7085], ["Ti", 0.8417, 0.1028, 0.3461], ["Ti", 0.6513, 0.6159, 0.4571], ["O", 0.8399, 0.72, 0.9702], ["O", 0.3603, 0.1833, 0.8272], ["O", 0.4648, 0.6512, 0.0978], ["O", 0.2635, 0.0436, 0.6933], ["O", 0.2685, 0.7963, 0.0936], ["Ti", 0.9695, 0.8202, 0.9192], ["Al", 0.7063, 0.4365, 0.7249], ["Ti", 0.5223, 0.7292, 0.2124], ["O", 0.4895, 0.9569, 0.8557], ["Al", 0.6824, 0.3378, 0.4684], ["O", 0.3897, 0.2768, 0.2009], ["Al", 0.9876, 0.2441, 0.1482], ["Al", 0.97, 0.7763, 0.6263], ["Al", 0.3797, 0.2718, 0.4769], ["O", 0.0466, 0.3529, 0.2431], ["O", 0.8456, 0.2085, 0.1969], ["O", 0.5562, 0.3723, 0.7094], ["O", 0.0782, 0.503, 0.3881], ["Al", 0.8498, 0.0121, 0.6416], ["O", 0.7887, 0.0448, 0.5012], ["O", 0.5176, 0.3627, 0.4847], ["O", 0.117, 0.2845, 0.6613], ["Al", 0.2598, 0.7681, 0.945], ["O", 0.0792, 0.1203, 0.1116], ["O", 0.7162, 0.2339, 0.3666], ["O", 0.588, 0.8619, 0.1652], ["Ti", 0.286, 0.6003, 0.7357], ["O", 0.9811, 0.5317, 0.9464], ["Al", 0.4861, 0.0095, 0.5062], ["O", 0.3299, 0.6432, 0.8936], ["O", 0.9778, 0.6707, 0.527], ["Al", 0.1811, 0.1538, 0.9956], ["O", 0.7555, 0.9975, 0.7627], ["O", 0.1066, 0.7436, 0.9609], ["O", 0.3598, 0.9061, 0.5182], ["Ti", 0.1257, 0.4358, 0.9823], ["Al", 0.7191, 0.6382, 0.9029], ["Al", 0.6239, 0.9765, 0.2549], ["Al", 0.2319, 0.1928, 0.721], ["O", 0.2791, 0.035, 0.9964], ["O", 0.1244, 0.1527, 0.8505], ["O", 0.1387, 0.8739, 0.2437], ["Al", 0.8885, 0.5892, 0.0601], ["O", 0.577, 0.1194, 0.2185], ["Al", 0.1074, 0.6101, 0.4901], ["Al", 0.1049, 0.3466, 0.3888], ["O", 0.6335, 0.6273, 0.2797], ["O", 0.1021, 0.8653, 0.6162], ["O", 0.2266, 0.694, 0.4351], ["O", 0.7291, 0.4734, 0.4028], ["O", 0.9932, 0.0642, 0.3163], ["O", 0.6511, 0.5347, 0.6031], ["O", 0.4873, 0.443, 0.994], ["O", 0.8647, 0.516, 0.2024], ["Al", 0.0408, 0.9874, 0.1935], ["Al", 0.7085, 0.8977, 0.5067], ["O", 0.7148, 0.369, 0.8687], ["O", 0.6439, 0.3901, 0.1834], ["O", 0.4282, 0.1386, 0.4197], ["O", 0.3962, 0.5146, 0.6919], ["O", 0.609, 0.1612, 0.8181], ["Ti", 0.3661, 0.7432, 0.4713], ["O", 0.5753, 0.6625, 0.8738], ["Al", 0.504, 0.4766, 0.5918], ["O", 0.1838, 0.4679, 0.8297], ["Ti", 0.3557, 0.3734, 0.0839], ["O", 0.0337, 0.6361, 0.1557], ["O", 0.7713, 0.3323, 0.6088], ["Ti", 0.4867, 0.2296, 0.7282], ["O", 0.9803, 0.9495, 0.8331], ["O", 0.2677, 0.8664, 0.8246], ["O", 0.5912, 0.9117, 0.6129], ["Ti", 0.9366, 0.29, 0.6181], ["O", 0.7778, 0.9881, 0.2702], ["Al", 0.9345, 0.564, 0.7981], ["O", 0.234, 0.4819, 0.0935], ["O", 0.849, 0.8665, 0.6033], ["Al", 0.7261, 0.2171, 0.9061], ["O", 0.7119, 0.7529, 0.4594], ["Al", 0.2959, 0.8803, 0.221], ["O", 0.867, 0.1651, 0.909], ["O", 0.9768, 0.7121, 0.7715], ["O", 0.9933, 0.8853, 0.0796], ["O", 0.1716, 0.5441, 0.6181], ["O", 0.9798, 0.289, 0.4725], ["Al", 0.0136, 0.5099, 0.2494], ["Al", 0.648, 0.4007, 0.0174], ["Al", 0.4681, 0.5985, 0.958], ["Al", 0.4271, 0.1374, 0.2627], ["O", 0.7331, 0.5372, 0.0252], ["Al", 0.7173, 0.5009, 0.2503], ["O", 0.665, 0.245, 0.0416], ["O", 0.9391, 0.1335, 0.6778], ["Ti", 0.3421, 0.0152, 0.8579], ["O", 0.5196, 0.1072, 0.6283], ["O", 0.2489, 0.3171, 0.4143], ["O", 0.3166, 0.7309, 0.6451], ["Ti", 0.6012, 0.0035, 0.7447], ["Al", 0.976, 0.1036, 0.8323], ["O", 0.0256, 0.3225, 0.0186], ["O", 0.3511, 0.0157, 0.2293], ["Al", 0.1046, 0.7741, 0.1235], ["O", 0.2531, 0.2927, 0.9964], ["O", 0.7813, 0.5669, 0.7837]]}, "run_times": ["r²SCAN and HSE06 on the channel's crystal in our DFT code (8 atoms): 44 s on 16 vCPUs (Intel Xeon).", "melt, quench and vibrations of the glass with PET-MAD, 6 runs (114 atoms): 2,612 to 3,048 s each on 4 vCPUs (AMD EPYC).", "r²SCAN relaxation of the glass in our DFT code, 6 runs (114 atoms): 104 to 600 s each on 16 vCPUs (AMD EPYC, Intel Xeon).", "levels of the glass in our DFT code, once with HSE06 and twice with dielectric-dependent PBE0, 6 runs (114 atoms): 201 to 953 s each on 16 vCPUs (AMD EPYC).", "melt and quench of the insulator on the channel with PET-MAD, 10 runs (247 atoms): 846 to 2,100 s each on 16 vCPUs (AMD EPYC, Intel Xeon).", "r²SCAN relaxation of the stack in our DFT code, 10 runs (247 atoms): 188 to 564 s each on 16 vCPUs (AMD EPYC, Intel Xeon)."]}